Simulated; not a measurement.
{"formula": "Cs3Nd2ErSe6", "space_group": "C2/m", "property": "refractive index and optical absorption", "method": {"name": "r²SCAN+rVV10 by independent particles, moved to HSE06's gap, without excitons, local fields, phonons or spin–orbit coupling", "program": "our DFT code", "known_error": "We have no test with 4f electrons held in the core, and in our tests on 54 other crystals with direct gaps over 1.2 eV, it missed the refractive index measured below the gap by 3% on average."}, "notes": ["The 4f electrons of Nd and Er are held in the core, so every transition from or to them is missing, and the real crystal can absorb light below these onsets.", "The onsets share the error of HSE06's gap. In our tests on six semiconductors with 4f electrons in the core, HSE06's gap was narrower than the measured one, mostly an edge of absorption, by 0.35 eV on average and by up to 0.6.", "Coordinates of k are in the reciprocal axes of the conventional cell.", "The remaining notes are on the crystal's structure and ground state.", "Nd and Er are calculated as trivalent, with their 4f electrons held in the core, so those moments and levels are left out. Their PAW files are pslibrary's, regenerated with an added f projector that was set by agreement with VASP.", "The gap in r²SCAN+rVV10 is usually too narrow, but the 4f levels that are left out, above all Pr's and Tb's, can really lie inside a wide gap, and make the real one narrower still."], "structure": {"cell": {"a": 7.429, "b": 12.868, "c": 8.69, "beta": 106.56}, "sites": [["Cs", "2a", 0, 0, 0], ["Cs", "4g", 0, 0.3306, 0], ["Nd", "4h", 0, 0.1664, 0.5], ["Er", "2d", 0, 0.5, 0.5], ["Se", "4i", 0.241, 0, 0.6906], ["Se", "8j", 0.2245, 0.3386, 0.6894]], "relaxed_in": "r²SCAN+rVV10", "starting_structure": "a calculated one from the Alexandria database"}, "values": {"refractive_index_at_long_wavelengths": 2.29, "electronic_permittivity": 5.23, "refractive_index_at_589_nm": 2.44, "refractive_index_at_589_nm_by_polarisation": {"perpendicular to the ab plane": 2.36, "along b": 2.48, "along a": 2.48}, "birefringence_at_long_wavelengths": 0.085, "birefringence_at_589_nm": 0.121, "abbe_number": 9.9, "onset_of_direct_absorption_at_1_per_μm_eV": 3.17, "onset_above_band_gap_eV": 0.6, "onset_of_direct_absorption_at_10_per_μm_eV": 3.28, "direct_absorption_at_589_nm_per_μm": 0, "efficiency_of_an_ideal_solar_cell_0.5_μm_thick_by_direct_absorption_percent": 2.5}, "ground_state": {"method": "r²SCAN+rVV10", "program": "our DFT code", "energy_above_hull_meV_per_atom": 6, "magnetic_order_without_4f_moments": "none"}, "notes_on_the_results": {"notes": ["Every transition is moved up by 0.52 eV, which makes the least direct gap 2.96 eV, as in HSE06. The band gap in HSE06 is 2.56 eV, and without phonons nothing is absorbed between the two.", "The transition across r²SCAN+rVV10's least direct gap, at a point near k = (0.48, 0.35, −0.49), is forbidden or nearly so: its Kane energy 2|p|²/m is under 0.01 eV. The first transition at that point whose mean Kane energy is 1 eV or more lies 0.30 eV higher.", "The polarisations' onsets lie close together: their spread, from where one reaches 1 per μm to where all do, is 0.01 eV.", "Up to 10 eV, the mean ε₂, smoothed by 0.1 eV, has peaks of 7.2 at 3.9 eV and 9.0 at 6.9 eV.", "Sunlight (AM1.5G) offers 5.5 mA/cm² above the band gap of 2.56 eV, of which a film 500 nm thick on a mirror, with no reflection at its front, absorbs 1.2 by direct transitions. With only the radiative loss of a perfect absorber with that gap, a film's efficiency would be 2.5%. With so indirect a gap a real film also absorbs with a phonon's help, as silicon does, and could be far more efficient."]}, "run_times": {"this_property": ["Our DFT code, HSE06 single point with band energies (12 atoms, 3×3×3 k-mesh, bands at 6 k-points): 2.1 min on 16 vCPUs (AMD EPYC).", "Our DFT code, r²SCAN+rVV10 single point with independent-particle optics (12 atoms, 48 k-points, 162 bands, k·p interpolation between the k-points): 3.9 min on 4 vCPUs (Intel Xeon).", "Our DFT code, r²SCAN+rVV10 single point with independent-particle optics (12 atoms, 48 k-points, 1 k-point for the optics, 39 empty bands): 68 s on 4 vCPUs (Intel Xeon).", "Together these used 54 vCPU-minutes."]}}